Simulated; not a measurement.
{"formula": "CaZn2", "space_group": "Imma", "property": "the elastic constants, and the bulk, shear and Young's moduli", "method": {"name": "small strains, starting from the crystal as relaxed in RPBE", "program": "our DFT code", "run_in": "RPBE", "as_run": ["Our DFT code strained the relaxed crystal, in RPBE."], "in_general": "The cell is strained slightly along each independent direction, its atoms are relaxed, and the elastic constants are read from the stresses, in the ground state's own method and magnetic order. The moduli are Hill's means for a dense polycrystal at 0 K. They say how a perfect crystal gives at first, and nothing of when it yields or breaks. Our DFT code, VASP or ABINIT gives the forces and stresses, and our own scripts fit the constants to them. Outside our DFT code they also relax the atoms, and they correct VASP's stress for its cutoff."}, "notes": ["Our DFT code strained the relaxed crystal, in RPBE."], "values": {"bulk_modulus_in_GPa": 38, "shear_modulus_in_GPa": 22, "Young's_modulus_in_GPa": 54}, "structure": {"cell": {"a": 4.653, "b": 7.485, "c": 7.723}, "sites": [["Ca", "4e", 0, 0.25, 0.0475], ["Zn", "8h", 0, 0.0586, 0.6648]], "relaxed_in": "RPBE", "starting_structure": "a calculated one from the Materials Project"}, "notes_on_the_results": {"notes": ["Elastic constants in GPa (atoms relaxed under strains of about 2%, x along a and y in the plane of a and b): C₁₁ = 86.9, C₁₂ = 12.2, C₁₃ = 30.0, C₂₂ = 69.2, C₂₃ = 24.1, C₃₃ = 59.4, C₄₄ = 20.7, C₅₅ = 26.5, C₆₆ = 15.2.", "A polycrystal, by Hill's mean: bulk modulus 38.4 GPa, shear modulus 21.5 GPa, Young's modulus 54.4 GPa, Poisson's ratio 0.26."]}, "run_times": {"this_calculation": ["Our DFT code, RPBE relaxation in a fixed cell for the elastic constants, 6 runs (6 atoms, 15×15×15 k-mesh): from 32 s (3 steps) to 78 s (4 steps) on 16 vCPUs, summing to 5.2 min."]}}